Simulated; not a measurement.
{"material": "amorphous SiO₂/largely crystalline HfO₂ with an oxide layer of 75% Gd and 25% Sr", "family": "dipole layers between amorphous silica and largely crystalline hafnia", "design": {"dopant": "Sr", "codopant": "Gd", "share": 75}, "added_cations_1e14_per_cm2": {"Gd": 5.44, "Sr": 1.81}, "method": "Learned potentials made this structure. NEP89 quenched the two films, and PET-MAD relaxed them, and then, with every mass set to 25 u, melted the middle of the stack at 5000 K, held it at 3200 K for 4.5 ps, cooled it to 1400 K in 9 ps and then to 100 K, and relaxed it. r²SCAN in VASP at 420 eV (PAW, Γ point, dipole correction) then relaxed it for up to 12 steps, towards 0.12 eV/Å. Atoms tagged 0 stayed where the potentials put them, and those tagged 2 moved as one body. A threshold shift is the vacuum step of a blank, which is the same stack with a layer of HfO₂, less this stack's. The learned potential is poor for open 4f shells, so it melted Y in place of Gd, and only the DFT relaxation tells the two apart. There Gd is trivalent, with its 4f electrons held in the core, so their levels are left out of the gap. Our DFT code has no PAW file of Eu, Gd or Yb with 4f in the core, so VASP calculated these cells. The undoped ones are our DFT code's.", "check_against_measurements": "This method missed its check: for six elements, differences between mean shifts were 0.32 V off, where 0.25 was allowed and predicting no change gives 0.44. That supports a large change's direction, and not its size. The other quantities are unchecked. Measured with Gd alone, in other stacks: about −0.35 V from a cap of unknown dose, though +0.11 V without the gate's silicon overlayer (Caraveo-Frescas et al., Applied Physics Letters, 2012). Measured with Sr alone, in other stacks: the most negative of five caps of unknown dose (Kirsch et al., Applied Physics Letters, 2008), whose shifts were 0.25 to 0.6 V in size (Sivasubramani et al., VLSI Symposium 2007).", "limits": "There is no silicon channel, gate metal or fixed charge, and the layer was put at the interface by hand. The potentials have no explicit long-range electrostatics. PET-MAD's energies favour large dipoles more than r²SCAN's do, so it probably exaggerates differences between layers. The slab's free faces can set its gap. The melt's height is fixed by an assumed volume for each oxide, which the added thickness mostly repeats.", "note": "This is one small glass. Its step scatters from glass to glass by 0.6 to 1.2 V, depending on the layer, so only the mean of many is a prediction. A state's shares are of its weight inside VASP's PAW spheres, and another division would give other shares.", "zero_of_the_shifts": "The blank only adds HfO₂ to HfO₂, which should shift nothing, yet its vacuum step lies 0.26 ± 0.05 V from that of the stack with no layer, for an unknown cause. So the zero of these shifts is unsure by about that much, and those from the blank were mostly more negative than the measured ones.", "threshold_shift_of_all_cells_V": {"mean": -0.618, "standard_error": 0.074, "cells": 128, "mean_from_the_stack_with_no_layer": -0.353}, "r2SCAN": {"vacuum_step_hafnia_less_silica_eV": -1.004, "slab_gap_eV": 4.45, "highest_filled_state_shares": {"O": 0.92, "Si": 0.0, "Hf": 0.01, "Gd": 0.07, "Sr": 0.01}, "lowest_empty_state_shares": {"O": 0.15, "Si": 0.0, "Hf": 0.85, "Gd": 0.0, "Sr": 0.0}, "threshold_shift_V": 0.457, "largest_force_left_eV_per_angstrom": 0.093, "dopants": {"Gd": {"effective_coordination_number": 5.1, "oxygen_bond_angstrom": 2.278, "share_of_its_oxygens_on_Si": 0.57, "share_of_its_oxygens_on_Hf": 0.38}, "Sr": {"effective_coordination_number": 5.26, "oxygen_bond_angstrom": 2.63, "share_of_its_oxygens_on_Si": 0.55, "share_of_its_oxygens_on_Hf": 0.55}}, "Si_O_Si_bridges": 42, "oxygens_on_one_Si": 12, "O_O_bonds": 0}, "structure_from_the_learned_potentials": {"cell_angstrom": [10.5, 10.5, 29.0], "elements": "O O Si Si O O O O O Si O O O Si Si Si O O Si O Si O O Si O Si O Si O O O O O O O Si Si O Si O Si Si Si O O O Si Si O Si O O O O Si O O Si O O O O O O Si O O O O O Si O Hf O O O O Hf Hf Hf O O O O O Hf O Hf O Hf O O O O Hf Hf O O Hf O O O Hf Hf Hf O O O O Hf O O Hf O O Hf Hf O O O O O O O O Hf O Hf O O O O Hf O O O Hf Hf O Hf O O Hf O Gd O Gd O O O O Gd Sr O O O O O Gd Gd Gd O Sr", "tags": "0101110001010011111010110011101101100000001000010100000110111011010100112212122211112121211122221212111212221122211211221221111211121221222112121111111111111111111", "positions_angstrom": [[4.548, 9.423, 6.283], [9.959, 3.543, 9.285], [1.286, 8.733, 8.892], [0.535, 2.432, 9.838], [4.756, 2.067, 15.013], [3.555, 0.508, 10.251], [8.358, 1.677, 8.454], [8.595, 7.397, 7.747], [8.01, 4.345, 7.559], [4.382, 6.613, 10.267], [7.079, 8.586, 5.794], [10.366, 1.774, 11.151], [4.397, 6.359, 8.67], [4.321, 5.8, 7.174], [2.308, 5.821, 12.428], [3.156, 9.581, 10.896], [9.035, 8.476, 10.357], [7.011, 3.902, 10.608], [7.39, 5.45, 10.882], [0.946, 1.65, 8.436], [9.315, 7.309, 9.232], [2.76, 8.645, 8.205], [6.32, 1.364, 9.871], [4.324, 3.156, 16.113], [8.089, 6.135, 5.568], [7.242, 4.876, 6.214], [6.397, 8.845, 18.129], [3.452, 2.095, 9.878], [2.405, 4.626, 13.511], [6.336, 0.711, 5.312], [3.119, 7.023, 13.21], [2.053, 2.828, 10.288], [6.229, 2.314, 7.351], [3.164, 5.8, 10.98], [0.652, 5.947, 12.108], [0.662, 1.818, 6.825], [0.393, 9.435, 6.218], [3.767, 2.085, 8.285], [6.037, 2.273, 5.753], [2.039, 2.406, 6.249], [8.977, 3.139, 8.023], [6.831, 1.205, 8.352], [10.168, 1.173, 12.689], [0.237, 0.528, 5.919], [6.647, 10.227, 7.73], [4.456, 2.57, 5.612], [3.451, 2.866, 6.868], [8.755, 8.86, 11.953], [1.895, 8.942, 5.776], [9.717, 6.163, 12.895], [9.952, 2.892, 6.74], [6.951, 3.549, 5.242], [3.434, 4.455, 7.15], [9.718, 8.455, 5.624], [8.378, 7.651, 6.16], [4.537, 2.962, 10.703], [9.725, 5.604, 14.403], [3.227, 8.516, 6.631], [9.548, 10.197, 12.376], [8.227, 5.598, 12.308], [3.323, 9.728, 12.475], [3.613, 6.975, 6.303], [6.321, 2.086, 12.469], [5.905, 6.278, 10.917], [6.135, 9.835, 6.233], [8.488, 6.025, 9.831], [0.512, 7.299, 9.069], [7.198, 8.858, 12.319], [0.296, 9.447, 7.831], [5.799, 5.492, 6.608], [6.1, 2.564, 10.982], [1.638, 9.289, 10.368], [1.545, 0.158, 22.228], [5.38, 8.912, 21.749], [1.5, 1.896, 18.109], [0.176, 0.162, 23.701], [1.299, 7.188, 20.05], [9.382, 1.908, 23.329], [1.544, 7.158, 22.227], [9.382, 8.906, 23.331], [3.81, 5.463, 18.044], [9.01, 8.996, 18.038], [7.13, 0.055, 16.278], [9.262, 0.176, 19.892], [5.425, 7.161, 23.707], [7.744, 7.304, 18.342], [8.236, 0.158, 23.757], [5.214, 5.423, 19.61], [2.656, 1.908, 21.945], [0.046, 5.394, 19.711], [4.237, 2.557, 17.66], [2.205, 7.079, 16.298], [0.177, 7.161, 23.702], [8.236, 3.659, 23.756], [4.129, 8.907, 23.332], [6.793, 7.158, 22.234], [9.318, 3.835, 19.425], [0.129, 5.414, 21.744], [2.493, 0.025, 18.057], [7.904, 1.908, 21.945], [6.499, 0.14, 20.046], [1.272, 0.122, 20.016], [7.803, 3.492, 18.14], [1.544, 3.658, 22.228], [5.07, 8.916, 19.67], [8.236, 7.157, 23.758], [5.425, 0.16, 23.706], [7.905, 5.409, 21.944], [6.774, 5.419, 18.134], [5.196, 2.004, 19.608], [7.907, 8.908, 21.945], [5.425, 3.66, 23.708], [4.128, 5.408, 23.334], [4.027, 7.15, 19.879], [6.59, 1.911, 18.166], [4.129, 1.907, 23.334], [7.792, 0.187, 18.257], [6.523, 7.181, 20.101], [0.13, 8.913, 21.745], [5.378, 5.413, 21.75], [1.184, 8.935, 18.024], [0.176, 3.66, 23.7], [2.984, 3.659, 23.756], [3.998, 0.315, 19.421], [1.093, 1.242, 13.507], [10.472, 1.839, 19.552], [6.532, 3.672, 20.064], [6.794, 0.157, 22.234], [8.178, 3.79, 16.229], [9.127, 1.768, 17.981], [1.284, 3.626, 20.092], [2.984, 0.158, 23.756], [2.553, 7.118, 18.298], [0.129, 1.913, 21.743], [2.658, 8.909, 21.941], [3.804, 8.773, 17.984], [9.381, 5.408, 23.33], [6.793, 3.659, 22.234], [5.378, 1.914, 21.75], [2.582, 3.742, 18.357], [8.285, 6.944, 16.475], [2.983, 7.158, 23.755], [10.381, 8.976, 19.61], [2.657, 5.409, 21.943], [3.219, 0.734, 14.091], [4.189, 8.248, 10.619], [7.243, 5.504, 15.377], [3.068, 0.011, 16.141], [3.971, 3.678, 19.882], [1.204, 5.334, 18.103], [9.087, 1.913, 13.662], [6.903, 1.222, 14.338], [0.246, 3.401, 14.93], [5.249, 4.46, 15.768], [9.305, 6.99, 19.559], [5.264, 10.104, 14.197], [9.528, 7.783, 12.966], [5.415, 7.295, 14.981], [5.249, 9.25, 16.188], [3.506, 5.861, 15.133], [5.152, 8.336, 12.95], [2.749, 3.715, 16.111], [10.424, 7.852, 15.809]]}, "structure_after_r2SCAN": {"cell_angstrom": [10.5, 10.5, 29.0], "elements": "O O Si Si O O O O O Si O O O Si Si Si O O Si O Si O O Si O Si O Si O O O O O O O Si Si O Si O Si Si Si O O O Si Si O Si O O O O Si O O Si O O O O O O Si O O O O O Si O Hf O O O O Hf Hf Hf O O O O O Hf O Hf O Hf O O O O Hf Hf O O Hf O O O Hf Hf Hf O O O O Hf O O Hf O O Hf Hf O O O O O O O O Hf O Hf O O O O Hf O O O Hf Hf O Hf O O Hf O Gd O Gd O O O O Gd Sr O O O O O Gd Gd Gd O Sr", "tags": "0101110001010011111010110011101101100000001000010100000110111011010100112212122211112121211122221212111212221122211211221221111211121221222112121111111111111111111", "positions_angstrom": [[4.548, 9.423, 6.283], [9.961, 3.563, 9.275], [1.286, 8.733, 8.892], [0.551, 2.458, 9.81], [5.05, 2.035, 14.902], [3.534, 0.539, 10.27], [8.358, 1.677, 8.454], [8.595, 7.397, 7.747], [8.01, 4.345, 7.559], [4.37, 6.625, 10.246], [7.079, 8.586, 5.794], [10.405, 1.735, 11.083], [4.397, 6.359, 8.67], [4.321, 5.8, 7.174], [2.304, 5.762, 12.302], [3.142, 9.591, 10.884], [9.109, 8.622, 10.236], [6.987, 3.978, 10.477], [7.374, 5.498, 10.864], [0.946, 1.65, 8.436], [9.332, 7.364, 9.211], [2.76, 8.645, 8.205], [6.304, 1.386, 9.855], [4.583, 3.155, 15.938], [8.089, 6.135, 5.568], [7.242, 4.876, 6.214], [6.587, 8.826, 17.907], [3.45, 2.122, 9.875], [2.414, 4.561, 13.373], [6.336, 0.711, 5.312], [3.091, 6.983, 13.067], [2.059, 2.884, 10.252], [6.229, 2.314, 7.351], [3.17, 5.747, 10.875], [0.661, 5.854, 11.921], [0.662, 1.818, 6.825], [0.393, 9.435, 6.218], [3.767, 2.085, 8.285], [6.037, 2.273, 5.753], [2.039, 2.406, 6.249], [8.977, 3.139, 8.023], [6.831, 1.205, 8.352], [10.279, 1.186, 12.628], [0.237, 0.528, 5.919], [6.647, 10.227, 7.73], [4.456, 2.57, 5.612], [3.451, 2.866, 6.868], [8.85, 8.9, 11.846], [1.895, 8.942, 5.776], [9.774, 6.129, 12.748], [9.952, 2.892, 6.74], [6.951, 3.549, 5.242], [3.434, 4.455, 7.15], [9.718, 8.455, 5.624], [8.378, 7.651, 6.16], [4.541, 2.992, 10.689], [9.853, 5.619, 14.263], [3.227, 8.516, 6.631], [9.61, 10.211, 12.402], [8.203, 5.566, 12.312], [3.349, 9.704, 12.453], [3.613, 6.975, 6.303], [6.425, 2.207, 12.389], [5.894, 6.332, 10.936], [6.135, 9.835, 6.233], [8.5, 6.128, 9.886], [0.512, 7.299, 9.069], [7.297, 8.88, 12.178], [0.296, 9.447, 7.831], [5.799, 5.492, 6.608], [6.119, 2.632, 10.914], [1.623, 9.312, 10.36], [1.759, 0.142, 21.949], [5.594, 8.896, 21.47], [1.717, 1.888, 17.877], [0.391, 0.146, 23.422], [1.508, 7.16, 19.794], [9.596, 1.892, 23.049], [1.759, 7.142, 21.948], [9.596, 8.89, 23.052], [4.007, 5.455, 17.796], [9.195, 8.973, 17.81], [7.351, -0.005, 16.077], [9.493, 0.167, 19.627], [5.639, 7.145, 23.428], [7.93, 7.291, 18.084], [8.451, 0.142, 23.478], [5.426, 5.411, 19.35], [2.871, 1.892, 21.666], [0.255, 5.367, 19.449], [4.488, 2.582, 17.482], [2.363, 7.094, 16.109], [0.392, 7.145, 23.423], [8.451, 3.643, 23.476], [4.344, 8.891, 23.053], [7.008, 7.142, 21.954], [9.548, 3.806, 19.168], [0.344, 5.398, 21.465], [2.688, 0.002, 17.878], [8.119, 1.892, 21.666], [6.722, 0.122, 19.793], [1.489, 0.102, 19.764], [8.013, 3.474, 17.91], [1.759, 3.642, 21.948], [5.278, 8.902, 19.431], [8.45, 7.141, 23.479], [5.64, 0.144, 23.427], [8.12, 5.393, 21.665], [6.992, 5.4, 17.91], [5.421, 1.999, 19.357], [8.122, 8.892, 21.666], [5.64, 3.644, 23.428], [4.343, 5.392, 23.054], [4.25, 7.125, 19.628], [6.814, 1.888, 17.913], [4.344, 1.891, 23.055], [8.005, 0.174, 18.026], [6.739, 7.168, 19.846], [0.345, 8.896, 21.466], [5.593, 5.397, 21.471], [1.366, 8.93, 17.793], [0.391, 3.644, 23.421], [3.199, 3.643, 23.476], [4.229, 0.315, 19.182], [1.213, 1.245, 13.403], [10.684, 1.834, 19.286], [6.754, 3.646, 19.799], [7.008, 0.141, 21.955], [8.408, 3.803, 16.023], [9.34, 1.753, 17.726], [1.505, 3.614, 19.836], [3.199, 0.142, 23.477], [2.751, 7.099, 18.08], [0.344, 1.897, 21.464], [2.872, 8.892, 21.662], [3.965, 8.768, 17.798], [9.595, 5.392, 23.05], [7.008, 3.643, 21.954], [5.593, 1.898, 21.47], [2.802, 3.725, 18.139], [8.375, 7.018, 16.194], [3.198, 7.142, 23.476], [10.577, 8.953, 19.355], [2.871, 5.392, 21.664], [3.393, 0.834, 13.959], [4.159, 8.26, 10.549], [7.457, 5.488, 15.051], [3.254, 0.023, 15.968], [4.192, 3.68, 19.657], [1.422, 5.293, 17.855], [9.236, 1.991, 13.572], [7.116, 1.21, 14.187], [0.393, 3.418, 14.849], [5.47, 4.463, 15.556], [9.532, 6.943, 19.234], [5.427, 10.129, 13.991], [9.617, 7.747, 12.751], [5.524, 7.288, 14.756], [5.412, 9.227, 15.983], [3.641, 5.826, 14.953], [5.256, 8.335, 12.784], [2.988, 3.647, 15.902], [10.579, 7.915, 15.622]]}, "run_times": ["melt and quench of 2 cells with the learned potential PET-MAD, 64 runs (163 atoms): 2,127 to 6,183 s each on 4 vCPUs (AMD EPYC, Intel Xeon).", "r²SCAN relaxation in VASP, 128 runs (163 atoms): 764 to 6,133 s each on 16 vCPUs (AMD EPYC, Intel Xeon).", "HSE06 single point in VASP, 4 runs (163 atoms): 1,410 to 1,821 s each on 16 vCPUs (AMD EPYC, Intel Xeon)."]}